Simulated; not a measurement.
{"formula": "SnGe3S4", "space_group": "Pm", "property": "electronic permittivity and Born charges", "method": {"name": "HSE06 perturbation theory, with the ions held, on the structure from r²SCAN+rVV10", "program": "dft", "known_error": "In our tests of HSE06 on 19 crystals without moments, the electronic permittivity was typically 2% from the measured one, and at worst 35% too low."}, "notes": ["The indices and the reflectance, at normal incidence, hold well below the gap and above the vibrations, and the polarisability is by Clausius and Mossotti's relation. A single permittivity is a mean over directions, and the single index and the reflectance follow from the mean electronic permittivity. The principal indices are listed lowest first, and the birefringence is their spread.", "Tensors have x along a and y in the plane of a and b, and a Born tensor is that of the atom at its site's listed position, with a row for each direction of the field. An element's sites are numbered in the structure's order.", "The structure's stability wasn't tested in HSE06.", "The values leave out spin–orbit coupling.", "The remaining notes are on the crystal's structure and ground state.", "The gap in r²SCAN+rVV10 is typically 20 to 30% too narrow, by our tests."], "caution": "Some of these results are doubtful; see the notes after them.", "values": {"electronic_permittivity": 10.8, "refractive_index": 3.29, "principal_refractive_indices": [3.183, 3.308, 3.363], "birefringence": 0.18, "reflectance_below_the_gap": 0.284, "electronic_polarisability_Å3_per_formula_unit": 32.0, "electronic_permittivity_tensor": [[10.2, 0, 0.2], [0, 11.3, 0], [0.2, 0, 10.9]], "born_charges_e": [{"site": "Sn", "mean": 3.49, "tensor": [[3.74, 0, -0.53], [0, 3.46, 0], [0.35, 0, 3.28]]}, {"site": "Ge1", "mean": 3.01, "tensor": [[2.52, 0, 0.97], [0, 3.19, 0], [-0.01, 0, 3.33]]}, {"site": "Ge2", "mean": 2.79, "tensor": [[2.32, 0, 0.85], [0, 3.17, 0], [-0.11, 0, 2.89]]}, {"site": "Ge3", "mean": 2.79, "tensor": [[2.35, 0, -0.71], [0, 3.17, 0], [0.17, 0, 2.84]]}, {"site": "S1", "mean": -2.97, "tensor": [[-2.52, 0, -0.92], [0, -3.33, 0], [-0.88, 0, -3.06]]}, {"site": "S2", "mean": -3.09, "tensor": [[-2.62, 0, 0.65], [0, -3.45, 0], [0.6, 0, -3.19]]}, {"site": "S3", "mean": -3.18, "tensor": [[-3.36, 0, -1.16], [0, -3.12, 0], [-1.01, 0, -3.07]]}, {"site": "S4", "mean": -2.84, "tensor": [[-2.42, 0, 0.85], [0, -3.09, 0], [0.89, 0, -3.02]]}]}, "structure": {"cell": {"a": 4.435, "b": 3.693, "c": 10.702, "beta": 90.09}, "sites": [["Sn", "1a", 0, 0, 0], ["Ge", "1a", 0.2444, 0, 0.5053], ["Ge", "1b", 0.5161, 0.5, 0.2643], ["Ge", "1b", 0.7485, 0.5, 0.7528], ["S", "1a", 0.3933, 0, 0.7275], ["S", "1a", 0.8722, 0, 0.2419], ["S", "1b", 0.4016, 0.5, 0.0423], ["S", "1b", 0.8897, 0.5, 0.5353]], "relaxed_in": "r²SCAN+rVV10", "starting_structure": "a calculated one from the Open Quantum Materials Database"}, "ground_state": {"method": "r²SCAN+rVV10", "program": "dft", "energy_above_hull_meV_per_atom": 27, "magnetic_order": "none"}, "notes_on_the_results": {"notes": ["Those differ slightly, which adds to the error of any difference between the runs, and can by itself fail a check.", "The field's first k-mesh was too coarse, so HSE06's response is from a finer one.", "Light that passes straight through the layers has indices of 3.192 and 3.363, which differ by 0.171.", "Where the gap without exact exchange is narrow or closed, as it is here, HSE06's electronic permittivity can be far off."]}, "run_times": {"this_property": ["HSE06 single point (8 atoms, 50 k-points): 22 s on 16 vCPUs (Intel Xeon).", "HSE06 DFPT permittivity and Born charges with their ground state (8 atoms, 50 k-points): 14 min on 16 vCPUs (Intel Xeon).", "r²SCAN DFPT permittivity and Born charges with their ground state (8 atoms, 50 k-points): 48 s on 16 vCPUs (Intel Xeon).", "r²SCAN DFPT permittivity and Born charges with their ground state (8 atoms, 120 k-points, 490-point k-mesh for the density and further k-points of its own for the field's response): 66 s on 16 vCPUs (AMD EPYC).", "HSE06 DFPT permittivity and Born charges with their ground state (8 atoms, 192 k-points, further k-points of its own for the field's response): 6.5 min on 32 vCPUs (Intel Xeon).", "Together these used 7.9 vCPU-hours."]}}